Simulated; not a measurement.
{"formula": "Y2MgSe4", "space_group": "Fd-3m", "property": "large polarons", "method": {"name": "r²SCAN+rVV10, by Fröhlich's model and Feynman's solution of it, from the band masses, the Born charges and the vibrations at Γ, with the response to a field in r²SCAN", "program": "dft", "known_error": "In our tests on six simple semiconductors and halides, the electrons' coupling lay within 20% of the value that follows from measurements in five (listed by Devreese, arXiv:cond-mat/0004497) and was half of it in CuCl (whose measured phonon we took from memory), and holes, edges of d or f bands and compounds of Pb, Bi or Po weren't tested."}, "notes": ["Spin–orbit coupling is left out. Where the edge is made of the p, d or f levels of Se, it can change a mass severalfold, and the other values change with the mass.", "Masses are in electron masses, at the polar phonons' energy from each band edge, and α is the Fröhlich coupling. The model leaves out short-range forces, which can trap a carrier whatever its α.", "The remaining notes are on the crystal's structure and ground state.", "The gap in r²SCAN+rVV10 is typically 20 to 30% too narrow, by our tests."], "structure": {"origin_choice": 2, "cell": {"a": 11.588}, "sites": [["Y", "16c", 0, 0, 0], ["Mg", "8b", 0.375, 0.375, 0.375], ["Se", "32e", 0.2459, 0.2459, 0.2459]], "relaxed_in": "r²SCAN+rVV10", "starting_structure": "a calculated one from the Materials Project"}, "values": {"electron_frohlich_coupling": 1.26, "electron_polaron_binding_meV": 40, "electron_polaron_mass_m_e": 0.48, "hole_frohlich_coupling": 1.89, "hole_polaron_binding_meV": 60, "hole_polaron_mass_m_e": 1.5, "mean_longitudinal_polar_phonon_meV": 31}, "ground_state": {"method": "r²SCAN+rVV10", "program": "dft", "energy_above_hull_meV_per_atom": 7, "magnetic_order": "none"}, "notes_on_the_results": {"notes": ["ε∞ is 5.60 and ε₀ is 12.1, and 1/ε∞ − 1/ε₀, as a mean over directions, is 0.0963. The longitudinal polar modes that screen most lie between 23 and 36 meV.", "Electrons, at Γ: the conductivity mass is 0.38, and α uses ⟨√m⟩² = 0.38. Summed over the polar modes, α is 1.26, and with a mean phonon of 31 meV the length √(ħ/2mω) is 17.8 Å. The polaron is bound by 39.8 meV, and its mass is 0.48.", "Holes, at Γ: the conductivity mass is 1.0, and α uses ⟨√m⟩² = 0.87, over 3 bands. Summed over the polar modes, α is 1.89, and with a mean phonon of 31 meV the length √(ħ/2mω) is 11.8 Å. The polaron is bound by 60.5 meV, and its mass is 1.5. The bands' mixing, which is left out, would make the polaron heavier. By direction and band, the masses run from about 0.22 to 2.3 or more, so one mass stands for them only roughly."]}, "run_times": {"this_property": ["r²SCAN+rVV10 finite-difference Γ-point phonons with their ground state (14 atoms, 4×4×4 k-mesh): 40 s on 16 vCPUs (AMD EPYC).", "r²SCAN DFPT permittivity and Born charges with their ground state (14 atoms, 4×4×4 k-mesh, 4×4×4 k-mesh for the density and further k-points of its own for the field's response): 11 s on 16 vCPUs (AMD EPYC).", "r²SCAN+rVV10 single point with band energies (14 atoms, 3×3×3 k-mesh, bands at 49 k-points): 10 s on 16 vCPUs (AMD EPYC).", "Together these used 16 vCPU-minutes."]}}